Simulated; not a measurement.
{"formula": "ZnCr2SnO6", "space_group": "R3", "property": "refractive index and optical absorption", "method": {"name": "r²SCAN+U by independent particles, moved to HSE06's gap, without excitons, local fields, phonons or spin–orbit coupling", "program": "dft", "known_error": "We have no test on magnets, and in our tests on 54 other crystals with direct gaps over 1.2 eV, it missed the refractive index measured below the gap by 3% on average."}, "notes": ["In a magnet one shift for all transitions is crude, and those within an ion's own shell, which colour many such crystals, are missing.", "The onsets share the error of HSE06's gap. In our tests on 44 magnetic insulators of 3d metals, HSE06 missed the measured gap, mostly an edge of absorption, by 0.7 eV on average, and was usually too wide.", "Coordinates of k are in the reciprocal axes of the conventional cell.", "The remaining notes are on the crystal's structure and ground state.", "In our tests on oxides, the gap in r²SCAN with a U missed measured ones by 0.5 eV on average, and was about as often too wide as too narrow.", "r²SCAN+U can choose the wrong magnetic order, or give one to a crystal that really has none."], "structure": {"cell": {"a": 5.142, "c": 13.744}, "sites": [["Zn", "3a", 0, 0, 0], ["Cr", "3a", 0, 0, 0.2149], ["Cr", "3a", 0, 0, 0.7165], ["Sn", "3a", 0, 0, 0.5111], ["O", "9b", 0.0388, 0.6853, 0.7877], ["O", "9b", 0.047, 0.3574, 0.2858]], "relaxed_in": "r²SCAN+U (U = 1 eV on Cr)", "starting_structure": "a calculated one from the Alexandria database"}, "values": {"refractive_index_at_long_wavelengths": 2.1, "electronic_permittivity": 4.39, "refractive_index_at_589_nm": 2.15, "refractive_index_at_589_nm_by_polarisation": {"across c": 2.15, "along c": 2.14}, "birefringence_at_long_wavelengths": 0.018, "birefringence_at_589_nm": 0.017, "abbe_number": 29, "onset_of_direct_absorption_at_1_per_μm_eV": 4.33, "onset_above_band_gap_eV": 0.36, "onset_of_direct_absorption_at_10_per_μm_eV": 4.64, "direct_absorption_at_589_nm_per_μm": 0, "efficiency_of_an_ideal_solar_cell_0.5_μm_thick_by_direct_absorption_percent": 0.0}, "ground_state": {"method": "r²SCAN+U", "program": "dft", "energy_above_hull_meV_per_atom": 104, "magnetic_order": "ferromagnetic"}, "notes_on_the_results": {"notes": ["Every transition is moved up by 1.47 eV, which makes the least direct gap 4.14 eV, as in HSE06. The band gap in HSE06 is 3.97 eV, and without phonons nothing is absorbed between the two.", "The transition across r²SCAN+U's least direct gap, at the zone-boundary point k = (0, 0.5, 1), is weak: its Kane energy 2|p|²/m is 0.02 eV, as a mean over polarisations (0.04 across c and 0.00 along c). The first transition at that point whose mean Kane energy is 1 eV or more lies 2.53 eV higher.", "The polarisations' onsets lie close together: their spread, from where one reaches 1 per μm to where all do, is 0.04 eV.", "Up to 11 eV, the mean ε₂, smoothed, has peaks of 2.4 at 5.3 eV and 6.5 at 7.2 eV."]}, "run_times": {"this_property": ["HSE06 single point (10 atoms, 4×4×4 k-mesh, spin-polarised): 21 s on 16 vCPUs (Intel Xeon).", "r²SCAN+U single point with independent-particle optics, 2 runs (10 atoms, 8×8×8 k-mesh, spin-polarised): 34 s (1 k-point for the optics, 25 empty bands) and 3.8 min (36 empty bands) on 16 vCPUs (AMD EPYC).", "Together these used 76 vCPU-minutes."]}}